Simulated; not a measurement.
{"formula": "Ag2CrH2F8", "space_group": "C2/m", "property": "relaxed structure and formation energy", "method": {"name": "r²SCAN+U (U = 1 eV on Cr)", "program": "dft", "known_error": "On oxides and halides with a U in our tests, it missed measured formation enthalpies by 0.03 eV per atom and volumes by 1% on average. Its competing phases and elements may have used any of our builds. Put on one zero, their energies agreed within 0.13 meV per atom in nine of ten, but about one magnetic run in fifty ended in another state."}, "notes": ["A learned potential took the relaxation's first steps, and DFT finished it. No distortion of lower symmetry was looked for, except any that an order of spins or orbitals brings, so the crystal may be unstable against one.", "The hull is built from a list of measured and predicted phases of these elements, in the same method. Most of those were relaxed by a learned potential and then loosely by DFT, which in a few left the potential's cell as it was.", "The energies of the metals with a U, and of O₂, F₂ and Cl₂, each have a shift that is fitted to measured formation enthalpies.", "In our tests on fluorides of Cr and Co, the method favoured the metal's higher valence by about 0.2 eV per metal atom, which bears on the energy above the hull.", "The states at the Fermi level are averaged over about 0.1 eV.", "A label such as F1 counts that element's sites, in the structure's order.", "Our list of phases has no other structure of this formula, so none was compared.", "r²SCAN+U can choose the wrong magnetic order, or give one to a crystal that really has none."], "caution": "Some of these results are doubtful; see the notes after them.", "structure": {"cell": {"a": 7.362, "b": 8.231, "c": 5.485, "beta": 116.1}, "sites": [["Ag", "4g", 0, 0.2635, 0], ["Cr", "2c", 0, 0, 0.5], ["H", "4i", 0.3414, 0, 0.2829], ["F", "4i", 0.15, 0, 0.2929], ["F", "4i", 0.4582, 0, 0.2425], ["F", "8j", 0.1603, 0.1643, 0.7368]], "relaxed_in": "r²SCAN+U (U = 1 eV on Cr)", "before_relaxation": {"source": "a calculated one, made by putting other elements into a structure from the Materials Project or the Crystallography Open Database and relaxing it with the learned potential PET-OMat", "space_group": "C2/m", "cell": {"a": 7.397, "b": 8.52, "c": 5.551, "beta": 113.78}, "sites": [["Ag", "4g", 0, 0.2727, 0], ["Cr", "2c", 0, 0, 0.5], ["H", "4i", 0.3332, 0, 0.2776], ["F", "4i", 0.1577, 0, 0.2906], ["F", "4i", 0.4565, 0, 0.2368], ["F", "8j", 0.1566, 0.1631, 0.7397]]}}, "values": {"formation_energy_eV_per_atom": -1.947, "energy_above_hull_meV_per_atom": 5, "band_gap_eV": 0.0, "states_at_fermi_level_per_eV_per_atom": 0.26, "unenhanced_sommerfeld_coefficient_mJ_per_K2_per_mol_of_atoms": 0.62, "density_g_per_cm3": 4.69, "volume_Å3_per_atom": 11.48, "magnetic_order": "ferrimagnetic", "kind_of_order_is_decided_in_this_method": true, "net_moment_μB_per_formula_unit": 2.0, "dimensions_of_bonding": 3, "is_polar": false, "nearest_neighbours_Å": {"H–F": 0.98, "Cr–F": 1.89, "Ag–F": 2.35}, "neighbours": {"Ag": "8 F at 2.35 to 2.63 Å [AgF₈ square antiprism]", "Cr": "6 F (4 at 1.89 and 2 at 1.90 Å) [CrF₆ octahedron, angles 87 to 93°]", "H": "1 F at 0.98 Å, facing 1 F at 1.43 Å (F–H···F 170°)", "F1": "1 H at 1.43 Å (bonded to another atom), 1 Cr at 1.90 Å and 2 Ag at 2.63 Å", "F2": "1 H at 0.98 Å and 2 Ag at 2.45 Å (Ag–F–Ag 105°)", "F3": "1 Cr at 1.89 Å and 2 Ag at 2.35 and 2.38 Å"}, "shortest_distances_of_other_pairs_Å": {"Ag–Cr": 3.5, "Ag–Ag": 3.69}, "lowest_mixture_of_other_formulas": [{"formula": "AgH3F4", "space_group": "R-3c", "share_of_atoms": 0.41, "formation_energy_eV_per_atom": -1.565, "structure_is_by_analogy": true}, {"formula": "CrF3", "space_group": "R-3c", "share_of_atoms": 0.256, "formation_energy_eV_per_atom": -3.044, "structure_is_from": "the Materials Project"}, {"formula": "AgF2", "space_group": "Pbca", "share_of_atoms": 0.231, "formation_energy_eV_per_atom": -1.342, "structure_is_from": "the Materials Project"}, {"formula": "Ag2CrF5", "space_group": "C2/c", "share_of_atoms": 0.103, "formation_energy_eV_per_atom": -2.145, "structure_is_from": "Alexandria"}], "energy_above_that_mixture_meV_per_atom": 5}, "notes_on_the_results": {"notes": ["Through its 8 F, Ag shares edges with 4 Ag and 2 Cr, and corners with 2 Cr. Through its 6 F, Cr shares edges with 4 Ag, and corners with 4 Ag.", "The formation energy is relative to fcc Ag, Cr's fitted energy, H₂ molecules and F₂'s fitted energy.", "Occupations of the d shells' natural orbitals, out of 1 for each spin, with U = 1 eV on Cr: Cr, majority 0.96, 0.91, 0.85, 0.28, 0.27 and minority 0.22, 0.21, 0.10 × 3.", "The electrons with a U may settle in several states, and this is the lowest that a search found in this cell.", "Its Fermi level lies about 0.3 eV below a gap of about 3.2 eV, with 1 hole between them for every 13 atoms.", "The crystal comes out as a metal with its U, which suits insulators: a U favours moments, and an order of charges or orbitals that would open a gap can be missed."]}, "run_times": {"relaxation_and_ground_state": ["The learned potential PET-OMat, first guess at the structure, which DFT may not use (13 atoms): 8 s on 4 vCPUs (AMD EPYC).", "r²SCAN+U single point, 5 runs (13 atoms): from 10 s (36 k-points, spin-polarised, light settings) to 14 s (60 k-points, spin-polarised) on 4 vCPUs, summing to 57 s.", "r²SCAN+U single point, 24 runs (spin-polarised): from 6 s (13 atoms, 192 k-points, light settings) to 29 s (26 atoms, 36 k-points) on 16 vCPUs, summing to 5.7 min.", "r²SCAN+U search for the lowest filling of the orbitals, 3 runs (spin-polarised, light settings): from 7 s (13 atoms, 18 k-points) to 5.6 min (26 atoms, 12 k-points) on 4 vCPUs, summing to 5.9 min.", "r²SCAN+U relaxation, 9 runs (spin-polarised): from 28 s (26 atoms, 60 k-points, 5 steps) to 88 s (26 atoms, 144 k-points, 9 steps) on 16 vCPUs, summing to 9.3 min.", "r²SCAN+U single point with band energies, 2 runs (13 atoms, 700 k-points, spin-polarised): 22 s (bands at 25 k-points) and 25 s (bands at 392 k-points) on 16 vCPUs.", "Together these used 4.7 vCPU-hours."]}}